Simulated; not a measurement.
{"formula": "Ba3WO6", "space_group": "R-3", "property": "Seebeck coefficient against doping and temperature", "of": {"carriers": "holes"}, "method": {"name": "Boltzmann equation at a constant relaxation time, on HSE06's bands with spin–orbit coupling, as our own script fitted them to its levels and r²SCAN's", "program": "The DFT code and BoltzTraP2 26.3.1", "known_error": "In our only tests with gaps over 1 eV in r²SCAN, on three oxides and TiCoSb, whose gaps reach 2.2 eV, it fell short of all 14 measured coefficients, typically by a third."}, "notes": ["BoltzTraP2 interpolated the bands from 86 k-points that symmetry leaves distinct, and misses further points near the edges by about 2 meV.", "Each mass is that of one parabolic band with as many holes and the same conductivity or Seebeck coefficient.", "The values without an axis are for grains of all orientations side by side.", "While one sign of carrier conducts, the coefficient depends on how the relaxation time changes with energy, and not on its length. The second set of values has scattering in proportion to the density of states, which in doped crystals missed measurements by more, nearly always falling short, and sometimes had the wrong sign.", "Doping only moves the Fermi level in the static crystal's bands, which is crude at 10²¹ per cm³. Phonon drag and polarons are left out, and whether the crystal can be so doped or so heated isn't calculated.", "The remaining notes are on the crystal's structure and ground state.", "In a wide-gap oxide of Ti, V, Nb, Ta, Mo or W, the gap in r²SCAN is typically 0 to 15% below the measured edge of absorption, by our tests."], "caution": "Some of these results are doubtful; see the notes after them.", "structure": {"cell": {"a": 10.314, "c": 12.033}, "sites": [["Ba", "18f", 0.0392, 0.269, 0.2076], ["W", "3a", 0, 0, 0], ["W", "3b", 0, 0, 0.5], ["O", "18f", 0.0245, 0.1633, 0.9059], ["O", "18f", 0.0229, 0.1674, 0.4105]], "relaxed_in": "r²SCAN", "starting_structure": "a calculated one from the Alexandria database"}, "values": {"net_doping_per_cm3": [1e+18, 1e+19, 1e+20, 1e+21], "seebeck_coefficient_microvolt_per_K": {"300 K": [775, 577, 379, 181], "600 K": [844, 646, 447, 251], "900 K": [880, 681, 483, 285]}, "seebeck_coefficient_with_scattering_by_density_of_states_microvolt_per_K": {"300 K": [762, 564, 366, 179], "600 K": [845, 647, 449, 254], "900 K": [884, 686, 487, 290]}, "seebeck_coefficient_by_axis_microvolt_per_K": {"a": {"300 K": [776, 577, 379, 181], "600 K": [844, 646, 448, 252], "900 K": [880, 682, 483, 286]}, "c": {"300 K": [775, 576, 378, 181], "600 K": [843, 644, 446, 250], "900 K": [878, 680, 482, 284]}}, "conductivity_over_relaxation_time_1e18_per_ohm_m_s": {"300 K": [0.0031, 0.031, 0.3, 2.7], "600 K": [0.0022, 0.022, 0.22, 2.1], "900 K": [0.0019, 0.019, 0.19, 1.8]}, "conductivity_over_relaxation_time_by_axis_1e18_per_ohm_m_s": {"a": {"300 K": [0.0035, 0.035, 0.34, 3.1], "600 K": [0.0025, 0.025, 0.25, 2.4], "900 K": [0.0021, 0.021, 0.21, 2.1]}, "c": {"300 K": [0.0023, 0.023, 0.23, 2.0], "600 K": [0.0016, 0.016, 0.16, 1.6], "900 K": [0.0014, 0.014, 0.14, 1.4]}}, "fermi_level_below_the_valence_band_top_eV": {"300 K": [-0.19, -0.13, -0.07, 0.0], "600 K": [-0.42, -0.3, -0.18, -0.05], "900 K": [-0.66, -0.48, -0.3, -0.12]}, "conductivity_mass_in_electron_masses": {"300 K": [9.1, 9.1, 9.2, 10], "600 K": [13, 13, 13, 13], "900 K": [15, 15, 15, 15]}, "seebeck_mass_in_electron_masses": {"300 K": [8.9, 8.9, 8.8, 8.1], "600 K": [7.5, 7.5, 7.5, 7.4], "900 K": [6.6, 6.6, 6.6, 6.5]}, "highest_power_factor_over_relaxation_time_1e10_W_per_m_K2_s": {"300 K": 9.0, "600 K": 13, "900 K": 15}, "doping_at_that_power_factor_per_cm3": {"300 K": 9e+20, "600 K": 1e+21, "900 K": 1e+21}, "seebeck_coefficient_at_that_power_factor_microvolt_per_K": {"300 K": 191, "600 K": 251, "900 K": 285}, "gap_of_these_bands_eV": 4.43}, "ground_state": {"method": "r²SCAN", "program": "dft", "energy_above_hull_meV_per_atom": 66, "magnetic_order": "none"}, "notes_on_the_results": {"notes": ["The holes are so heavy that they may hop rather than move in bands, which the calculation assumes.", "The bands are r²SCAN's, corrected by a fit to HSE06's own levels at 36 k-points. Near the edges the fit misses a point that is left out of it by about 1 meV, on average.", "The bands have a gap of 4.43 eV, against a gap of 3.40 eV in r²SCAN with spin–orbit coupling.", "Within 0.3 eV of their top, the valence bands have maxima at a point near k = (0.08, 0.15, 1.08) (2 valleys), at the zone-boundary point k = (0, 1, 0.5) (one valley, 0.04 eV lower), at the zone-boundary point k = (0, 1, 0.5) (one valley, 0.14 eV lower) and at the zone-boundary point k = (0, 1, 0.5) (one valley, 0.16 eV lower). Here k is in the reciprocal axes of the conventional cell. Valleys with a barrier of under 15 meV between them count as one.", "The highest power factor is sought among the dopings of 10¹⁷ to 10²¹ per cm³ that give the coefficient the carriers' own sign, and leave the Fermi level within 0.5 eV of the gap. At 600 and 900 K it is still rising at one of those limits.", "The remaining notes are on the crystal's structure and ground state.", "The crystal lies 66 meV per atom above another structure of this formula, one built by analogy with a form of Sr₃WO₆, in space group P1."]}, "run_times": {"this_property": ["r²SCAN+SOC single point with band energies, 4 runs (20 atoms, 32 k-points): from 21 s (bands at 6 k-points) to 72 s (bands at 47 k-points) on 16 vCPUs (Intel Xeon), summing to 3.5 min.", "Gaussian-process model of a hybrid's correction to the bands, 3 runs: 1 to 2 s each on 4 vCPUs (AMD EPYC), summing to 5 s.", "HSE06+SOC single point with band energies, 5 runs (20 atoms, 3×3×3 k-mesh, bands at 6 k-points, light settings): 2.2 to 5.2 min each on 32 vCPUs (Intel Xeon), summing to 19 min.", "BoltzTraP2, band interpolation and Boltzmann transport (20 atoms, 23 bands, 86 irreducible k-points): 5 s on 4 vCPUs (AMD EPYC).", "BoltzTraP2, band interpolation and search for valleys (20 atoms, 23 bands, 86 irreducible k-points): 2 s on 4 vCPUs (AMD EPYC).", "Together these used 11 vCPU-hours."]}}